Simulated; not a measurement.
{"formula": "MgZnSn2As4", "space_group": "I-4", "property": "phonon spectrum", "method": {"name": "harmonic phonons by finite displacements in r²SCAN+rVV10", "program": "The DFT code for the forces and phonopy 4.13 for the dynamical matrices, with our own scripts for the force constants, their interpolation and the sums", "known_error": "In our tests of r²SCAN on insulators without moments, the highest optical frequency at Γ, without any longitudinal shift, was typically 1.3% from the measured one (91 crystals) and the entropy at 298 K 1.2% (62), with nine in ten within about 6 and 4%, but one soft polar mode was 30% too low. Those tests had phonopy's usual interpolation, and not this one, which hasn't been tested against measurement. It's least sure for the softest sound waves, which it can make too stiff or too soft, and so for the displacements, above all in layers, chains or molecules."}, "notes": ["The force constants are from frozen waves at 4 distinct wavevectors, on a superlattice that is at least 11 Å across.", "The LO–TO splitting is from Born charges and ε∞ found by perturbation theory with r²SCAN.", "The optical frequencies at Γ are without the shift of the longitudinal modes.", "The sums over the modes are given whether or not the crystal survives to each temperature, and leave out anharmonicity and thermal expansion.", "An instability between the calculated wavevectors could be missed, as could a weak one to a uniform strain.", "The Debye temperature is that of a Debye spectrum with the same mean frequency, and can lie far from the usual one, which rests on the sound waves.", "Wavevectors q are in the reciprocal axes of the conventional cell.", "The values leave out spin–orbit coupling."], "caution": "The crystal's structure or ground state is in some doubt; see the notes after the results.", "values": {"has_imaginary_modes": false, "highest_frequency_cm-1": 319, "optical_frequencies_at_gamma_cm-1": [63, 63, 78, 91, 91, 94, 179, 180, 180, 182, 198, 199, 222, 222, 226, 226, 227, 230, 294, 294, 311], "highest_longitudinal_frequency_at_gamma_cm-1": 319, "frequencies_at_zone_boundary_cm-1": {"q = (1/2, 1/2, 0)": [45, 46, 50, 50, 59, 66, 82, 91, 137, 148, 175, 179, 200, 208, 211, 221, 221, 224, 227, 229, 231, 293, 295, 311], "q = (1/2, 0, 1/2)": [50, 61, 66, 69, 74, 75, 90, 101, 109, 136, 157, 170, 193, 199, 212, 217, 225, 229, 230, 232, 234, 298, 299, 300], "q = (0, 0, 1)": [52, 52, 57, 57, 63, 68, 68, 72, 107, 124, 194, 194, 196, 200, 216, 222, 222, 229, 229, 232, 233, 294, 294, 315]}, "dispersion_cm-1": {"(ζ, 0, 0)": {"ζ = 0": [0, 0, 0, 63, 63, 78, 91, 92, 94, 179, 180, 181, 182, 198, 199, 221, 224, 226, 227, 230, 235, 294, 304, 311], "ζ = 1/4*": [33, 35, 52, 68, 72, 74, 81, 90, 103, 162, 166, 186, 191, 196, 198, 220, 226, 227, 229, 230, 236, 295, 303, 306], "ζ = 1/2*": [55, 56, 58, 64, 78, 83, 86, 101, 110, 141, 149, 181, 182, 207, 209, 217, 225, 229, 230, 231, 234, 298, 300, 300], "ζ = 3/4*": [56, 57, 59, 64, 66, 73, 75, 84, 116, 127, 166, 190, 190, 211, 215, 221, 224, 227, 228, 231, 232, 295, 297, 308], "ζ = 1": [52, 52, 57, 57, 63, 68, 68, 72, 107, 124, 194, 194, 196, 200, 216, 222, 222, 229, 229, 232, 233, 294, 294, 315]}, "(ζ, ζ, 0)": {"ζ = 0": [0, 0, 0, 63, 63, 78, 91, 92, 94, 179, 180, 181, 182, 198, 199, 221, 224, 226, 227, 230, 235, 294, 304, 311], "ζ = 1/8*": [19, 26, 42, 63, 70, 75, 82, 90, 102, 169, 172, 187, 191, 194, 197, 222, 225, 226, 227, 229, 236, 294, 303, 308], "ζ = 1/4*": [35, 49, 62, 66, 69, 72, 81, 87, 107, 165, 168, 180, 190, 200, 201, 221, 224, 227, 228, 229, 235, 294, 301, 305], "ζ = 3/8*": [44, 53, 57, 60, 64, 66, 74, 95, 120, 160, 173, 175, 195, 205, 207, 220, 223, 227, 228, 229, 231, 294, 297, 309], "ζ = 1/2": [45, 46, 50, 50, 59, 66, 82, 91, 137, 148, 175, 179, 200, 208, 211, 221, 221, 224, 227, 229, 231, 293, 295, 311]}, "(0, 0, ζ)": {"ζ = 0": [0, 0, 0, 63, 63, 78, 91, 91, 95, 179, 180, 180, 182, 198, 200, 221, 221, 226, 226, 227, 241, 294, 294, 319], "ζ = 1/4*": [17, 17, 30, 63, 63, 76, 87, 87, 92, 178, 182, 183, 183, 188, 211, 221, 221, 226, 226, 226, 240, 294, 294, 318], "ζ = 1/2*": [33, 33, 57, 63, 63, 71, 78, 78, 85, 162, 187, 189, 189, 192, 221, 221, 221, 223, 227, 227, 238, 294, 294, 317], "ζ = 3/4*": [45, 45, 60, 60, 65, 70, 70, 73, 90, 141, 193, 193, 193, 198, 218, 221, 221, 228, 228, 228, 236, 294, 294, 316], "ζ = 1": [52, 52, 57, 57, 63, 68, 68, 72, 107, 124, 194, 194, 196, 200, 216, 222, 222, 229, 229, 232, 233, 294, 294, 315]}}, "density_of_states": {"bin_width_cm-1": 20, "percent_of_modes": [0, 1, 10, 16, 7, 2, 2, 4, 7, 6, 11, 22, 0, 0, 8, 5]}, "mean_frequency_cm-1": 167, "mean_frequency_by_element_cm-1": {"Mg": 254, "Zn": 142, "Sn": 135, "As": 167}, "debye_temperature_of_the_mean_frequency_K": 320, "widest_gap_cm-1": 52, "branch_groups": [{"branches": 21, "range_cm-1": [0, 241], "kinetic_energy_percent": {"As": 54, "Sn": 29, "Zn": 14}}, {"branches": 3, "range_cm-1": [293, 319], "kinetic_energy_percent": {"Mg": 76, "As": 24}}], "zero_point_energy_meV_per_atom": 31.0, "vibrational_free_energy_meV_per_atom": {"50 K": 30, "100 K": 26, "200 K": 5, "298 K": -27, "600 K": -166, "1000 K": -411}, "vibrational_entropy_J_per_K_mol_atoms": {"50 K": 4.9, "100 K": 13.0, "200 K": 26.2, "298 K": 35.3, "600 K": 52.1, "1000 K": 64.7}, "isochoric_heat_capacity_J_per_K_mol_atoms": {"50 K": 8.0, "100 K": 15.7, "200 K": 21.7, "298 K": 23.4, "600 K": 24.5, "1000 K": 24.8}, "isochoric_specific_heat_at_298_K_J_per_g_K": 0.298, "mean_on_site_force_constant_N_per_m": {"Mg": 103, "Zn": 94, "Sn": 167, "As": 148}, "rms_displacement_along_one_axis_at_298_K_Å": {"Mg": 0.117, "Zn": 0.118, "Sn": 0.101, "As": 0.102}, "rms_displacement_along_one_axis_at_0_K_Å": {"Mg": 0.06, "Zn": 0.05, "Sn": 0.039, "As": 0.043}, "rms_displacement_by_axis_at_298_K_Å": {"Mg": {"c": 0.118, "perpendicular to c": 0.117}, "Zn": {"c": 0.118, "perpendicular to c": 0.118}, "Sn": {"c": 0.098, "perpendicular to c": 0.103}, "As": {"c": 0.102, "perpendicular to c": 0.102}}}, "structure": {"cell": {"a": 5.942, "c": 11.848}, "sites": [["Mg", "2a", 0, 0, 0], ["Zn", "2c", 0, 0.5, 0.25], ["Sn", "2b", 0, 0, 0.5], ["Sn", "2d", 0, 0.5, 0.75], ["As", "8g", 0.2376, 0.2593, 0.1288]], "relaxed_in": "r²SCAN+rVV10", "starting_structure": "a calculated one from the Open Quantum Materials Database"}, "ground_state": {"method": "r²SCAN+rVV10", "program": "dft", "energy_above_hull_meV_per_atom": 8, "magnetic_order": "none"}, "notes_on_the_results": {"notes": ["For the interpolation, each force constant, apart from the dipoles' part, which is summed by Ewald's method, is shared among its pair's periodic images, with weights that fall as the seventh power of their distance, and the shares are then adjusted to meet Born and Huang's conditions of rotational invariance and zero stress. That leaves the modes at the superlattice's own wavevectors as they were calculated.", "The zone's boundary is listed only where a wave doubles the cell. The softest mode there has 45% of its kinetic energy on Sn, 41% on As and 13% on Zn.", "The dispersion's lines are in the reciprocal axes of the conventional cell, and run from Γ up to the wave that doubles the primitive cell. A point with * is interpolated, which is least sure for the lowest branches, and can make a real mode imaginary, or an imaginary one real. At ζ = 0 the longitudinal modes have their shift for that direction.", "The remaining notes are on the crystal's structure and ground state.", "At its size, the gap in r²SCAN+rVV10 is typically 20 to 40% too narrow, by our tests, and can be under half the real one."]}, "run_times": {"this_property": ["r²SCAN+rVV10 single point (8 atoms, 256 k-points): 20 s on 4 vCPUs (AMD EPYC).", "r²SCAN+rVV10 single point, 58 runs: from 11 s (8 atoms, 256 k-points) to 36 s (16 atoms, 128 k-points) on 16 vCPUs (AMD EPYC), summing to 26 min.", "r²SCAN DFPT permittivity and Born charges with their ground state (8 atoms, 200 k-points, further k-points of its own for the field's response): 70 s on 16 vCPUs (AMD EPYC).", "phonopy, phonon spectrum and thermal properties from given force constants (8 atoms): 3 s on 4 vCPUs (AMD EPYC).", "phonopy, phonon spectrum and thermal properties from given force constants (8 atoms): 15 s on 1 vCPU (Intel Xeon).", "phonopy, phonon density of states from given force constants (8 atoms): 6 s on 1 vCPU (Intel Xeon).", "phonopy, phonon dispersion from given force constants (8 atoms): 1 s on 1 vCPU (Intel Xeon).", "Together these used 7.3 vCPU-hours."]}}